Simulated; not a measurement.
{"formula": "LaIrIn4", "space_group": "Cmcm", "property": "optical response and colour of a metal", "method": {"name": "r²SCAN", "program": "dft", "known_error": "In our tests on 21 metals, its reflectance near 633 nm missed the measured one by 4 percentage points in the median, but by 19 to 28 in copper, TiN and AuAl₂, and in an earlier test by 38 in VN."}, "notes": ["The spectrum is that of independent particles, without local fields or spin–orbit coupling. The free electrons' damping isn't calculated, but taken as 0.1 eV. The transitions between bands are smeared by 0.1 eV, and their lifetimes, which would smooth peaks and dips, are left out.", "A reflectance is a flat surface's at normal incidence, and the colour is that of its mirror reflection in daylight. They and ε are means over polarisations. The film is free-standing and has that mean ε, and the sunlight is AM1.5G. The sphere is far smaller than the wavelength, and a value for a range is a mean over photon energy.", "r²SCAN misplaces the f levels of La, so the transitions from or to them are unreliable.", "The lowest plasmon is taken as the first energy at which ε₁ rises through zero with an ε₂ under 2, or under 5 if that zero is sharp. The strongest peak of energy loss can lie far higher. Over 8 eV ε₁ often grazes zero, so the plasmon can be many eV wide, and another zero could have counted. Its energy hasn't been tested against measurement."], "structure": {"cell": {"a": 4.538, "b": 17.007, "c": 7.426}, "sites": [["La", "4c", 0, 0.3747, 0.25], ["Ir", "4c", 0, 0.7264, 0.25], ["In", "4a", 0, 0, 0], ["In", "4c", 0, 0.5701, 0.25], ["In", "8f", 0, 0.1856, 0.0507]], "relaxed_in": "r²SCAN", "starting_structure": "a calculated one from the Alexandria database"}, "values": {"unscreened_plasma_energy_of_free_electrons_eV": 4.22, "least_unscreened_plasma_energy_over_polarisations_eV": 3.08, "polarisation_of_plasmon_and_onset": "along a", "lowest_plasmon_eV": 12.22, "interband_onset_eV": null, "reflectance_percent": {"450 nm": 53, "550 nm": 55, "633 nm": 59, "650 nm": 60}, "permittivity_at_633_nm": {"ε1": -4.5, "ε2": 20}, "interband_ε2": {"0.5 eV": 61, "0.75 eV": 48, "1 eV": 39, "1.25 eV": 34, "1.5 eV": 25, "2 eV": 19, "3 eV": 14, "5 eV": 7.7}, "plasmonic_quality_−ε1/ε2_at_633_nm": 0.22, "colour_CIELAB": {"L*": 79, "a*": 1, "b*": 2, "C*": 2}, "sunlight_absorbed_by_an_opaque_piece_percent": 38, "daylight_through_a_10_nm_film_percent": 23, "width_of_hyperbolic_range_eV": 0.0, "absorption_of_a_small_sphere_in_water_um2_per_um3": {"400 to 700 nm": 16, "700 to 1350 nm": 4.7}, "mean_interband_ε2_from_800_to_2500_nm": 40}, "ground_state": {"method": "r²SCAN", "program": "dft", "energy_above_hull_meV_per_atom": 0, "magnetic_order": "none"}, "notes_on_the_results": {"notes": ["The free electrons' plasma energy is 4.22 eV (5.2 along a, 3.1 along b and 4.1 along c). The plasmon is given for light polarised along a, where the crystal conducts best. With the transitions between bands, the lowest plasmon lies at 12.22 eV, where that polarisation's ε₁ rises through zero and ε₂, with the free electrons' part, is 0.58.", "For light polarised along a, the ε₂ of the transitions between bands is already over 1 at 0.3 eV, the lowest energy that is looked at, so no onset is given. A clear window, in which it stays under 1 just above the plasmon, is looked for only where the plasmon lies under 5 eV.", "At 633 nm, depending on the polarisation, it reflects 57% along a, 58% along b and 62% along c, a contrast of 4 points by the unrounded values.", "The absorption of a small sphere of it in water has no strong, clear peak between 0.5 and 5 eV, but rises to 68 μm² per μm³ by 5 eV. The sphere's plasmon needs ε₁ near −3.5 and a small ε₂.", "From 1.47 eV to 1.84 eV, ε₁ is negative for one polarisation and positive for another, and that is the widest of several such stretches. But to count as hyperbolic it has to be larger in size than ε₂ in both, and no such range is 0.05 eV wide. Within that stretch it comes nearest at 1.68 eV, where ε is −9.9 + 18i along a, 2.0 + 27i along b and −3.8 + 24i along c."]}, "run_times": {"this_property": ["r²SCAN single point with independent-particle optics (12 atoms, 240 k-points, 120-point k-mesh for the optics, 196 bands, k·p interpolation between the k-points): 2.9 min on 4 vCPUs (AMD EPYC)."]}}